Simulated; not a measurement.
{"formula": "ScRu2Ga", "space_group": "Fm-3m", "property": "relaxed structure and formation energy", "method": {"name": "r²SCAN", "program": "dft", "known_error": "On alloys and other crystals with few anions or none in our tests, it missed measured formation enthalpies by 0.05 eV per atom and volumes by 1.5% on average. Its competing phases and elements may have used any of our builds. Put on one zero, their energies agreed within 0.13 meV per atom in nine of ten, but about one magnetic run in fifty ended in another state."}, "notes": ["A learned potential took the relaxation's first steps, and DFT finished it. No distortion of lower symmetry was looked for, except any that an order of spins or orbitals brings, so the crystal may be unstable against one.", "The hull is built from a list of measured and predicted phases of these elements, in the same method. Most of those were relaxed by a learned potential and then loosely by DFT, which in a few left the potential's cell as it was.", "In our tests the cohesive energies of 22 transition metals missed by 0.4 eV per atom on average, and a compound carries its elements' errors in proportion.", "The states at the Fermi level are averaged over about 0.1 eV.", "The formation energy is relative to hcp Sc (ferromagnetic in r²SCAN, unlike the real metal; the moments lower that metal by about 40 meV per Sc atom), hcp Ru and α-Ga.", "The relaxed crystal is itself among the listed phases, one from the Materials Project."], "caution": "Some of these results are doubtful; see the notes after them.", "values": {"formation_energy_eV_per_atom": -0.459, "energy_above_hull_meV_per_atom": 55, "cohesive_energy_eV_per_atom": 5.32, "band_gap_eV": 0.0, "states_at_fermi_level_per_eV_per_atom": 1.13, "unenhanced_sommerfeld_coefficient_mJ_per_K2_per_mol_of_atoms": 2.66, "density_g_per_cm3": 8.89, "volume_Å3_per_atom": 14.79, "magnetic_order": "none", "list_of_orders": [{"order": "parallel spins (0.2 μB on Ru)", "energy_meV_per_magnetic_atom": -1.9}, {"order": "no moments", "energy_meV_per_magnetic_atom": 0}], "dimensions_of_bonding": 3, "is_polar": false, "nearest_neighbours_Å": {"Ru–Ga": 2.68, "Sc–Ru": 2.68}, "neighbours": {"Sc": "8 Ru at 2.68 Å and 6 Ga at 3.09 Å", "Ru": "4 Sc at 2.68 Å, 4 Ga at 2.68 Å and 6 Ru at 3.09 Å", "Ga": "8 Ru at 2.68 Å and 6 Sc at 3.09 Å"}, "lowest_mixture_of_other_formulas": [{"formula": "ScRu3Ga2", "space_group": "P-3m1", "share_of_atoms": 0.5, "formation_energy_eV_per_atom": -0.488, "structure_is_by_analogy": true}, {"formula": "ScRu2", "space_group": "P6_3/mmc", "share_of_atoms": 0.25, "formation_energy_eV_per_atom": -0.404, "structure_is_from": "the Materials Project"}, {"formula": "ScRuGa", "space_group": "P-62m", "share_of_atoms": 0.25, "formation_energy_eV_per_atom": -0.665, "structure_is_by_analogy": true}], "energy_above_that_mixture_meV_per_atom": 53}, "structure": {"cell": {"a": 6.186}, "sites": [["Sc", "4a", 0, 0, 0], ["Ru", "8c", 0.25, 0.25, 0.25], ["Ga", "4b", 0.5, 0.5, 0.5]], "relaxed_in": "r²SCAN", "before_relaxation": {"source": "a calculated one from the Open Quantum Materials Database", "space_group": "Fm-3m", "cell": {"a": 6.231}, "sites": [["Sc", "4a", 0, 0, 0], ["Ru", "8c", 0.25, 0.25, 0.25], ["Ga", "4b", 0.5, 0.5, 0.5]]}}, "notes_on_the_results": {"notes": ["The crystal lies 55 meV per atom above another structure of this formula, one from OQMD in space group P4/mmm. That structure has a formation energy of −0.513 eV per atom and 14.7 Å³ per atom, and is listed with 4 atoms in its primitive cell. On its own mesh of k-points, that structure's gap is zero in r²SCAN.", "This is the lowest state found from eight collinear starts. The list's distances and energies, per Ru, are from rougher runs with fewer k-points, on the structure relaxed from parallel spins. With the two compared states relaxed and with the full k-points, the lowest of them loses its moments."]}, "run_times": {"relaxation_and_ground_state": ["The learned potential PET-MAD, first guess at the structure, which DFT may not use (4 atoms): 13 s on 4 vCPUs (Intel Xeon).", "r²SCAN single point, 15 runs: from 4 s (4 atoms, 8×8×8 k-mesh, light settings) to 40 s (8 atoms, 256 k-points, spin-polarised, light settings) on 4 vCPUs (Intel Xeon), summing to 3.4 min.", "r²SCAN relaxation, 2 runs (4 atoms, 4 steps): 5 s (9×9×9 k-mesh) and 20 s (15×15×15 k-mesh) on 4 vCPUs (Intel Xeon).", "r²SCAN relaxation, 4 runs (4 atoms, 15×15×15 k-mesh, spin-polarised, 4 steps): 8 to 13 s each on 16 vCPUs, summing to 42 s.", "r²SCAN single point with band energies (4 atoms, 9×9×9 k-mesh, bands at 132 k-points): 7 s on 4 vCPUs (Intel Xeon).", "Together these used 28 vCPU-minutes."]}}